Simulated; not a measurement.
{"formula": "InSnF4", "space_group": "P-1", "property": "phonon spectrum", "method": {"name": "harmonic phonons by finite displacements in r²SCAN", "program": "Our DFT code for the forces and phonopy 4.13 for the interpolation, with our own scripts for the force constants and sums", "known_error": "In our tests of r²SCAN, 11 of 136 crystals with a measured structure had an imaginary mode, and in 7 crystals whose lowest mode was at 20i to 73i cm⁻¹, VASP's lay within 9 cm⁻¹ of it."}, "notes": ["The force constants are from frozen waves at 8 distinct wavevectors, on a superlattice that is at least 10 Å across.", "The LO–TO splitting is from Born charges and ε∞ found by perturbation theory in our DFT code with r²SCAN.", "The optical frequencies at Γ are without the shift of the longitudinal modes.", "The zone's boundary is listed only where a wave doubles the cell.", "The dispersion's lines are in the reciprocal axes of the conventional cell, and run from Γ up to the wave that doubles the primitive cell. A point with * is interpolated, which is least sure for the lowest branches, and can make a real mode imaginary. At ζ = 0 the longitudinal modes have their shift for that direction.", "A negative frequency is an imaginary one.", "Wavevectors q are in the reciprocal axes of the conventional cell.", "The values leave out spin–orbit coupling.", "The remaining notes are on the crystal's structure and ground state.", "The gap of a halide in r²SCAN is typically 25 to 35% too narrow, by our tests."], "caution": "Some of these results are doubtful; see the notes after them.", "values": {"has_imaginary_modes": true, "most_imaginary_frequency_cm-1": -79, "most_imaginary_at": "q = (0, 1/2, 0)", "highest_frequency_cm-1": 564, "optical_frequencies_at_gamma_cm-1": [-77, 36, 49, 54, 60, 67, 71, 82, 93, 104, 106, 116, 117, 125, 129, 136, 150, 159, 172, 197, 214, 221, 225, 235, 241, 241, 306, 433, 451, 480, 490, 528, 546], "highest_longitudinal_frequency_at_gamma_cm-1": 564, "frequencies_at_zone_boundary_cm-1": {"q = (0, 1/2, 0)": [-79, -28, 29, 41, 42, 44, 50, 55, 57, 74, 79, 91, 96, 112, 117, 121, 134, 144, 152, 156, 171, 181, 203, 218, 225, 227, 238, 243, 264, 303, 398, 430, 510, 529, 542, 549], "q = (1/2, 0, 1/2)": [-76, -31, 29, 41, 42, 50, 51, 59, 59, 74, 83, 93, 97, 110, 110, 125, 127, 142, 144, 155, 168, 179, 200, 208, 221, 228, 243, 251, 276, 308, 398, 428, 509, 529, 539, 543], "q = (1/2, 1/2, 1/2)": [-75, -41, -26, 32, 37, 42, 45, 56, 66, 68, 78, 85, 95, 103, 104, 118, 124, 132, 147, 150, 166, 167, 210, 217, 224, 225, 244, 256, 266, 305, 435, 473, 483, 492, 534, 546], "q = (1/2, 1/2, 0)": [-51, -13, 32, 37, 45, 54, 58, 65, 66, 77, 80, 89, 101, 106, 106, 132, 134, 139, 145, 155, 174, 183, 201, 216, 226, 226, 244, 248, 267, 286, 448, 472, 483, 492, 527, 545], "q = (0, 0, 1/2)": [-28, 20, 33, 40, 43, 47, 57, 57, 76, 86, 91, 95, 104, 105, 119, 133, 138, 138, 140, 147, 163, 189, 190, 215, 226, 234, 240, 243, 290, 293, 434, 459, 483, 490, 546, 551], "q = (0, 1/2, 1/2)": [-24, 24, 34, 39, 42, 54, 54, 71, 74, 80, 80, 89, 97, 106, 124, 136, 143, 146, 155, 159, 178, 180, 203, 217, 221, 222, 240, 259, 260, 288, 396, 424, 508, 526, 542, 549], "q = (1/2, 0, 0)": [-22, 32, 38, 40, 48, 56, 57, 65, 70, 81, 82, 90, 96, 107, 119, 139, 142, 144, 162, 163, 168, 174, 199, 215, 218, 230, 234, 236, 275, 306, 398, 426, 508, 525, 541, 550]}, "dispersion_cm-1": {"(ζ, 0, 0)": {"ζ = 0": [-42, 0, 0, 0, 36, 54, 60, 63, 71, 72, 92, 100, 104, 116, 117, 122, 129, 130, 136, 156, 161, 172, 213, 221, 223, 225, 236, 241, 293, 306, 433, 451, 486, 519, 537, 546], "ζ = 1/4*": [13, 21, 27, 42, 47, 50, 60, 61, 67, 76, 90, 94, 99, 104, 118, 125, 135, 140, 147, 156, 162, 179, 206, 216, 219, 228, 236, 240, 284, 307, 414, 438, 499, 522, 542, 547], "ζ = 1/2": [-22, 32, 38, 40, 48, 56, 57, 65, 70, 81, 82, 90, 96, 107, 119, 139, 142, 144, 162, 163, 168, 174, 199, 215, 218, 230, 234, 236, 275, 306, 398, 426, 508, 525, 541, 550]}, "(0, ζ, 0)": {"ζ = 0": [-75, 0, 0, 0, 43, 50, 54, 60, 67, 71, 83, 103, 104, 111, 116, 117, 129, 131, 136, 152, 172, 176, 214, 221, 225, 228, 238, 241, 259, 306, 433, 451, 485, 522, 537, 546], "ζ = 1/4*": [-76, 15, 21, 31, 32, 44, 53, 58, 60, 73, 84, 91, 102, 113, 114, 121, 127, 134, 148, 156, 171, 178, 208, 220, 225, 228, 237, 242, 262, 305, 413, 439, 501, 527, 539, 548], "ζ = 1/2": [-79, -28, 29, 41, 42, 44, 50, 55, 57, 74, 79, 91, 96, 112, 117, 121, 134, 144, 152, 156, 171, 181, 203, 218, 225, 227, 238, 243, 264, 303, 398, 430, 510, 529, 542, 549]}, "(0, 0, ζ)": {"ζ = 0": [-39, 0, 0, 0, 38, 54, 59, 60, 71, 82, 91, 104, 104, 113, 116, 117, 129, 131, 145, 154, 172, 189, 200, 217, 221, 225, 241, 241, 285, 306, 433, 451, 483, 490, 546, 556], "ζ = 1/4*": [-28, 16, 23, 36, 42, 52, 57, 62, 65, 84, 92, 100, 103, 105, 120, 125, 131, 135, 142, 152, 166, 189, 196, 215, 224, 230, 241, 242, 286, 302, 434, 455, 483, 490, 546, 553], "ζ = 1/2": [-28, 20, 33, 40, 43, 47, 57, 57, 76, 86, 91, 95, 104, 105, 119, 133, 138, 138, 140, 147, 163, 189, 190, 215, 226, 234, 240, 243, 290, 293, 434, 459, 483, 490, 546, 551]}}, "density_of_states": {"bin_width_cm-1": 40, "percent_of_modes": [7, 17, 14, 14, 6, 13, 6, 3, 0, 0, 4, 1, 4, 7, 0], "percent_imaginary": 3.7}, "mean_frequency_cm-1": null, "zero_point_energy_meV_per_atom": null, "vibrational_entropy_J_per_K_mol_atoms": null, "isochoric_heat_capacity_J_per_K_mol_atoms": null}, "structure": {"cell": {"a": 5.456, "b": 6.202, "c": 7.318, "alpha": 108.04, "beta": 109.9, "gamma": 89.62}, "sites": [["In", "2i", 0.2447, 0.7127, 0.499], ["Sn", "1a", 0, 0, 0], ["Sn", "1e", 0.5, 0.5, 0], ["F", "2i", 0.023, 0.9467, 0.7265], ["F", "2i", 0.1803, 0.4693, 0.6807], ["F", "2i", 0.1921, 0.3083, 0.0917], ["F", "2i", 0.3374, 0.8709, 0.0871]], "relaxed_in": "r²SCAN", "starting_structure": "a calculated one from the Alexandria database"}, "ground_state": {"method": "r²SCAN", "program": "our DFT code", "energy_above_hull_meV_per_atom": 139, "magnetic_order": "none"}, "notes_on_the_results": {"notes": ["There are imaginary modes at 8 of the 8 wavevectors that were calculated. The lowest calculated mode is 79i cm⁻¹ at q = (0, 1/2, 0). It has 95% of its kinetic energy on F. F moves furthest. So the crystal would distort at 0 K, unless zero-point motion prevents it. Heat can make such a structure stable, which harmonic phonons can't show.", "The sums over the modes don't count as values, since they need every mode to be real. With every imaginary mode, which is 3.7% of all, taken as a real one of the same size, the sums over the zone give a mean frequency of 192 cm⁻¹, a zero-point energy of 35.6 meV per atom, and at 298 K an entropy of 37.1 and a heat capacity of 22.5 J/(K·mol of atoms). The lowest gap in the spectrum runs from 310 to 396 cm⁻¹."]}, "run_times": {"this_property": ["Our DFT code, r²SCAN single point, 180 runs: from 7 s (12 atoms, 128 k-points) to 42 s (24 atoms, 64 k-points) on 16 vCPUs, summing to 73 min.", "Our DFT code, r²SCAN DFPT permittivity and Born charges with their ground state (12 atoms, 80 k-points, further k-points of its own for the field's response): 65 s on 16 vCPUs (Intel Xeon).", "phonopy, phonon spectrum and thermal properties from given force constants (12 atoms): 4 s on 4 vCPUs (AMD EPYC).", "phonopy, phonon density of states from given force constants (12 atoms): 2 s on 4 vCPUs (AMD EPYC).", "phonopy, phonon dispersion from given force constants (12 atoms): 2 s on 4 vCPUs (AMD EPYC).", "Together these used 20 vCPU-hours."]}}